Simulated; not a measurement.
{"formula": "RbLa2Cl6", "space_group": "C2/c", "property": "electric field gradients and quadrupole couplings", "method": {"name": "r²SCAN+rVV10", "program": "dft", "known_error": "In our tests on 74 crystals, none a known magnet or with a U, 83 quadrupole couplings lay typically 10% from the measured ones, but small ones can be far off, and in four salts with nearly degenerate d orbitals Fe's Mössbauer splittings were mostly 1.6 to 3 times too large."}, "notes": ["The gradients are for atoms at rest. Vzz is the tensor's principal value of largest size. A coupling is the size of eQVzz/h, for the isotope's tabulated quadrupole moment Q (Stone, IAEA, INDC(NDS)-0833, 2021). A site's number counts its element's sites in the structure's order.", "The gradients are those of the magnetic state, whose order, uneven filling of the orbitals or slight distortion can give a site a gradient or an asymmetry that the structure's symmetry forbids. Where it makes a site's atoms differ, the largest is given. An NQR line leaves out the hyperfine field of that order, which would split it.", "The remaining notes are on the crystal's structure and ground state.", "Without a U, r²SCAN+rVV10 can turn an insulating oxide or halide with moments into a metal.", "r²SCAN+rVV10 can give a metal moments that are too large, or that the real one lacks, and can choose the wrong order."], "caution": "Some of these results are doubtful; see the notes after them.", "values": {"sites": {"Rb": {"Vzz_1e21_V_per_m2": -3.93, "asymmetry": 0.42, "isotope": "87Rb", "quadrupole_coupling_size_MHz": 12.7, "highest_NQR_line_MHz": 6.53}, "La": {"Vzz_1e21_V_per_m2": 6.23, "asymmetry": 0.42, "isotope": "139La", "quadrupole_coupling_size_MHz": 31.1, "highest_NQR_line_MHz": 6.53}, "Cl1": {"Vzz_1e21_V_per_m2": -3.06, "asymmetry": 0.11, "Vzz_axis": "along b", "isotope": "35Cl", "quadrupole_coupling_size_MHz": 6.04, "highest_NQR_line_MHz": 3.02}, "Cl2": {"Vzz_1e21_V_per_m2": 1.36, "asymmetry": 0.81, "Vzz_axis": "at 53° to its shortest bond (to La)", "isotope": "35Cl", "quadrupole_coupling_size_MHz": 2.69, "highest_NQR_line_MHz": 1.48}, "Cl3": {"Vzz_1e21_V_per_m2": 1.35, "asymmetry": 0.78, "Vzz_axis": "at 52° to its shortest bond (to La)", "isotope": "35Cl", "quadrupole_coupling_size_MHz": 2.67, "highest_NQR_line_MHz": 1.47}}}, "structure": {"cell": {"a": 16.963, "b": 9.015, "c": 7.569, "beta": 102.66}, "sites": [["Rb", "4e", 0, 0.2205, 0.25], ["La", "8f", 0.2348, 0.4992, 0.1175], ["Cl", "8f", 0.1076, 0.4885, 0.8051], ["Cl", "8f", 0.1675, 0.1838, 0.5807], ["Cl", "8f", 0.1689, 0.1849, 0.0887]], "relaxed_in": "r²SCAN+rVV10", "starting_structure": "a calculated one from the Alexandria database"}, "ground_state": {"method": "r²SCAN+rVV10", "program": "dft", "energy_above_hull_meV_per_atom": 56, "magnetic_order": "antiferromagnetic"}, "notes_on_the_results": {"notes": ["By Löwdin's projections, Cl1's p orbital along the axis of Vzz holds 1.88 electrons, and the two across it 1.80 each on average; Cl2's p orbital along the axis of Vzz holds 1.80 electrons, and the two across it 1.85 each on average; Cl3's p orbital along the axis of Vzz holds 1.80 electrons, and the two across it 1.85 each on average. These counts move charge from anions to cations, so they compare only between sites with like neighbours, and to about 0.03 electron. In our tests an imbalance of under 0.2 electron followed the gradient poorly.", "At Rb and La, a coarser mesh of k-points may change the gradient by up to a quarter, or by 0.04 × 10²¹ V/m² where it is small.", "Where the asymmetry is near 1, Vzz's sign and axis say little."]}, "run_times": {"this_property": ["r²SCAN+rVV10 single point with electric field gradients, 2 runs (18 atoms, spin-polarised): 5.2 min (192 k-points) and 8.4 min (384 k-points) on 16 vCPUs (Intel Xeon).", "r²SCAN+rVV10 single point (18 atoms, 192 k-points, spin-polarised): 5.6 min on 16 vCPUs (Intel Xeon).", "Together these used 5.1 vCPU-hours."]}}